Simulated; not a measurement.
{"formula": "La2Hf2O7", "space_group": "Fd-3m", "property": "Bader charges", "method": {"name": "r²SCAN, with Bader's analysis of the density", "program": "our DFT code", "known_error": "In our tests on over 100 crystals, our DFT code's and VASP's mean charges of an element differed by 0.01 e in the median, and by about 0.3 e at most, in perchlorates, where our DFT code's match a calculation with all the electrons."}, "notes": ["A Bader charge is not an oxidation state: in a salt it's usually smaller, and in an alloy it also counts how the atoms share the space.", "Our own script averages the atoms' charges, and gives any maximum of the density on a bond between two like atoms of a non-metal or metalloid to those atoms.", "The values leave out spin–orbit coupling.", "The remaining notes are on the crystal's structure and ground state.", "The gap in r²SCAN is typically 20 to 30% too narrow, by our tests."], "caution": "The crystal's structure or ground state is in some doubt; see the notes after the results.", "structure": {"origin_choice": 2, "cell": {"a": 10.773}, "sites": [["La", "16c", 0, 0, 0], ["Hf", "16d", 0.5, 0.5, 0.5], ["O", "8a", 0.125, 0.125, 0.125], ["O", "48f", 0.42, 0.125, 0.125]], "relaxed_in": "r²SCAN", "starting_structure": "a calculated one from the Materials Project"}, "values": {"mean_charges_e": {"La": 2.17, "Hf": 2.72, "O": -1.4}, "mean_basin_volumes_Å3": {"La": 18.2, "Hf": 10.1, "O": 14.3}}, "ground_state": {"method": "r²SCAN", "program": "our DFT code", "energy_above_hull_meV_per_atom": 0, "magnetic_order": "none"}, "notes_on_the_results": {"notes": ["The remaining notes are on the crystal's structure and ground state.", "Learned potentials relaxed some other structures of this formula and put them higher, and DFT didn't calculate them, so one may still be lower."]}, "run_times": {"this_property": ["Our DFT code, r²SCAN single point with Bader charges (22 atoms, 5×5×5 k-mesh): 22 s on 4 vCPUs (AMD EPYC)."]}}